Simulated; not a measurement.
{"property": "hyperfine couplings of a paramagnetic defect, as ESR and ENDOR would see them", "host": "bixbyite Y₂O₃", "formula": "Y2O3", "defect": "N on a site of O next to a vacancy of Y", "symbol": "N_O–v_Y", "charge": 1, "spin_S": "1/2", "lies_on": "site 2 of Y's 2 kinds (6 O at a mean 2.28 Å in the crystal)", "method": "Every coupling is calculated by DFT, and not measured, in the plane-wave PAW program VASP 6.6.1 (a patched build), with the tensors as in Szász, Hornos, Marsman and Gali (Phys. Rev. B 88, 075202). Each is under its method's name: the screened hybrid HSE06; DD-PBE0, an unscreened hybrid with a share of 1/ε∞ = 0.267 of exact exchange (with ε∞ from r²SCAN in our DFT code); the meta-GGA r²SCAN; or the GGA PBEsol. With less exact exchange a trapped carrier tends to spread further. The cell has 160 sites, on r²SCAN's lattice from our DFT code, with the Γ point alone, a cutoff of 400 eV and the PAW files N, O and Y_sv. The starting structure and the spin came from an earlier search over sites, shapes and spins, in r²SCAN and HSE06 in our DFT code. HSE06 relaxed it at that spin, aiming at forces under 0.05 eV/Å. Each method was then made self-consistent at that one structure and spin, from HSE06's orbitals. The contact term includes VASP's perturbative term for the core's polarisation at N and O, which VASP finds with a GGA's potential in every method. It leaves out the frozen core's polarisation at Y. The calculation is scalar-relativistic, with no spin–orbit coupling, and so has no g shift and no orbital term. It has no vibrations either. Nuclear spins, moments and abundances are from EasySpin's table, after Stone (IAEA INDC(NDS)-0658 and 0650).", "lab_check": "For nuclei other than transition-metal guests' own, the method passed its check against 73 measured couplings of 45 centres: HSE06's median error in a coupling's size was 7%, with 65 within 30%. DD-PBE0's was 7%, r²SCAN's 10% and PBEsol's 19%. HSE06's median error in 16 measured quadrupole couplings' sizes was 8%, and 58 of 71 centres had the point group of their source's model. Signs weren't checked, and many of the measured values were read from abstracts or from others' tables. Another 8 measured centres have no finished calculation.", "known_error": "In tests in HSE06 on a few centres, the largest coupling of the atom with the most spin changed by up to 7% in a cell twice as large (5 centres, in SiC, AlN, Si₃N₄ and HfO₂), by up to 3% with a higher cutoff and finer grids (9 centres), and by under 1% when relaxed further (10). In the first two of those tests, weaker couplings changed by up to 11% and 6%. All of those were at the Γ point. For five more centres in smaller cells of InGaZnO₄, In₂O₃ and ZnO, three of them at a mean-value point, the higher cutoff and finer grids changed none by over 4%. In narrower gaps the spin reaches further, and the errors are larger: for Se⁺ in Si, in PBEsol, 512 sites on a mesh changed the nearest Si's coupling by about 20%, and a weaker one by over a factor of two. Each PAW file was tested on a few small radicals or free ions, against all-electron X2C in PySCF in the same functional, with the coupling's operator by our own code. Each isotope below has VASP's error in a for the worst test with s-like spin, and for the worst with pure p or d spin, whose a comes from polarisation alone, where there was such a test. Those errors are percentages of the all-electron HSE06 value, and a positive one lies on the side away from zero. With p or d spin, much of r²SCAN's and PBEsol's difference from HSE06 in a is this error in the core's treatment, so b and the atoms' spins compare the functionals more fairly. The field gradients weren't tested in that way. Quadrupole couplings of B, Zn, Ga, Ge and In may be somewhat off. Searching 61 defects again, with three times the random moves, found a lower state at 7 of their 183 stable charges (4%).", "definitions": "Couplings are for H = S·A·I, with the state's whole spin S, and include the sign of the isotope's magnetic moment. The isotropic part a is the contact term. The axial part b is half of the dipolar principal value of largest size, so an axial tensor has a + 2b along its axis and a − b across it. At g = 2, 28.0 MHz splits a line by 1 mT. Vzz is the electric field gradient's principal value of largest size, and η is |Vxx − Vyy|/|Vzz|. In the methods other than HSE06, b and Vzz are from the principal values whose axes lie nearest to HSE06's. An atom's spin is the net spin, in electrons, of all the space that is nearer to it than to any other atom, so a vacancy's is shared among its neighbours. The parts by angular momentum are those within its PAW sphere, which misses much of a diffuse orbital and can take in some of a neighbour's. Places are in Å from the defect's middle. They and the axes are in the Cartesian frame of the primitive cell below. A small v is a vacancy.", "structure_in_HSE06": {"in_words": "One N lies between the sites, with 2 O at 1.36 Å and 2 Y at 2.87 to 2.94 Å. A 6-fold site of Y is empty, 1.43 Å from the N. A 4-fold site of O is empty, 2.54 Å from the N. The two empty sites are 2.27 Å apart.", "atoms_as_element_x_y_z_spin": ["N 0.13 -0.24 1.11 0.65", "O -0.13 -1.50 1.54 0.15", "O 1.38 0.17 1.49 0.15", "Y -2.48 2.03 0.32 0.00", "Y 0.80 1.99 -2.62 0.00", "Y -2.07 -0.50 -2.57 0.00", "O 2.22 0.73 -1.56 0.00", "O -1.05 -2.08 -1.55 0.00", "O 2.17 -2.57 -1.17 0.00", "O -3.40 0.46 -1.05 0.00", "O -0.43 0.48 -3.75 0.00", "Y 0.55 1.98 2.88 0.01", "Y -2.07 -0.98 2.92 0.01", "O -0.77 2.97 1.28 0.00", "O -0.90 0.61 3.95 0.01"]}, "spin_on_all_atoms_by_element": {"HSE06": {"N": 0.65, "O": 0.33, "Y": 0.02}, "DD-PBE0": {"N": 0.66, "O": 0.32, "Y": 0.02}, "r²SCAN": {"N": 0.63, "O": 0.34, "Y": 0.03}, "PBEsol": {"N": 0.58, "O": 0.37, "Y": 0.05}}, "isotopes": {"¹⁴N": {"I": "1", "γ/2π_MHz/T": 3.078, "Q_barn": 0.02044, "natural_abundance_percent": 99.632, "tests_on_radicals": {"with s-like spin": {"all_electron_a_in_HSE06_MHz": 127, "VASP's_error_percent": {"HSE06": 2, "r²SCAN": 13, "PBEsol": 5}}, "with pure p spin": {"all_electron_a_in_HSE06_MHz": 26.2, "VASP's_error_percent": {"HSE06": 6, "r²SCAN": 67, "PBEsol": 22}}, "VASP's_error_in_b_in_HSE06_percent": 3}}, "¹⁷O": {"I": "5/2", "γ/2π_MHz/T": -5.774, "Q_barn": -0.0256, "natural_abundance_percent": 0.038, "tests_on_radicals": {"with s-like spin": {"all_electron_a_in_HSE06_MHz": -275, "VASP's_error_percent": {"HSE06": 3, "r²SCAN": 15, "PBEsol": 6}}, "with pure p spin": {"all_electron_a_in_HSE06_MHz": -58.8, "VASP's_error_percent": {"HSE06": 5, "r²SCAN": 69, "PBEsol": 19}}, "VASP's_error_in_b_in_HSE06_percent": 2}}, "⁸⁹Y": {"I": "1/2", "γ/2π_MHz/T": -2.095, "natural_abundance_percent": 100.0, "tests_on_radicals": {"with pure d spin": "none", "with s-like spin": {"all_electron_a_in_HSE06_MHz": -782, "VASP's_error_percent": {"HSE06": 3, "r²SCAN": 4, "PBEsol": 3}}, "VASP's_error_in_b_in_HSE06_percent": 8}}}, "about_the_shells": "No symmetry was imposed on the runs. The approximate point group has those of the crystal's operations that keep the nearby atoms within 0.07 Å (0.2 Å in a flexible network, if its bonds match), and the main spins and their couplings within 15%, in HSE06 or on a mesh if one was run. Spins and tensors are averaged over it, since the supercell and its k-point often have less symmetry than the defect. Where they split like nuclei by more than that, the group found is too low. A shell is the nuclei of one element that lie about as far from the defect's middle and whose principal values match within about 5% of the largest, by symmetry or by chance. Its values are their mean, and its place, neighbours and axis are those of one of them. Only the defect's own atoms, those with the most spin and the most strongly coupled are given, and none that lies nearly as close to the defect's image in the next cell. The values are for one frozen structure, whose spin can be gathered on fewer atoms than ESR finds. A real centre that hops or tunnels between like distortions shows their average, and one on another of the host's sites may differ.", "approximate_point_group": "C1", "shells": [{"nucleus": "¹⁴N", "count": 1, "role": "the defect's own and the one with the most spin in HSE06", "place_Å": "0.13 -0.24 1.11", "neighbours": "2 O at 1.36 Å and 2 Y at 2.87 to 2.94 Å", "spin_on_each_atom": {"HSE06": 0.65, "DD-PBE0": 0.655, "r²SCAN": 0.633, "PBEsol": 0.582}, "spin_in_its_sphere_in_HSE06": {"s": 0.023, "p": 0.461}, "isotropic_a_MHz": {"HSE06": 43.2, "DD-PBE0": 44.2, "r²SCAN": 60.2, "PBEsol": 26.4}, "core's_part_of_a_in_HSE06_MHz": -38.3, "axial_b_MHz": {"HSE06": 39.2, "DD-PBE0": 39.5, "r²SCAN": 39.2, "PBEsol": 34.0}, "principal_values_in_HSE06_MHz": [122, 4.93, 3.16], "axis_of_b_in_HSE06": "-0.34 0.33 0.88", "quadrupole_coupling_eQVzz/h_MHz": {"HSE06": 4.99, "DD-PBE0": 5.0, "r²SCAN": 4.97, "PBEsol": 4.82}, "η_in_HSE06": 0.31}, {"nucleus": "¹⁷O", "count": 2, "place_Å": "1.38 0.17 1.49", "from_the_nearest_atom_with_the_most_spin_Å": 1.36, "neighbours": "1 N at 1.36 Å and 3 Y at 2.43 to 2.74 Å", "spin_on_each_atom": {"HSE06": 0.148, "DD-PBE0": 0.146, "r²SCAN": 0.15, "PBEsol": 0.16}, "spin_in_its_sphere_in_HSE06": {"s": 0.003, "p": 0.107}, "isotropic_a_MHz": {"HSE06": -16.6, "DD-PBE0": -17.1, "r²SCAN": -25.5, "PBEsol": -6.35}, "core's_part_of_a_in_HSE06_MHz": 20.1, "axial_b_MHz": {"HSE06": -26.6, "DD-PBE0": -26.5, "r²SCAN": -26.3, "PBEsol": -26.1}, "principal_values_in_HSE06_MHz": [-69.7, 11.1, 8.75], "axis_of_b_in_HSE06": "-0.36 0.32 0.88", "quadrupole_coupling_eQVzz/h_MHz": {"HSE06": -11.7, "DD-PBE0": -11.7, "r²SCAN": -11.5, "PBEsol": -10.8}, "η_in_HSE06": 0.27}, {"nucleus": "⁸⁹Y", "count": 1, "place_Å": "0.55 1.98 2.88", "from_the_nearest_atom_with_the_most_spin_Å": 2.87, "neighbours": "6 O at 2.21 to 2.43 Å and 1 N at 2.87 Å", "spin_on_each_atom": {"HSE06": 0.007, "DD-PBE0": 0.006, "r²SCAN": 0.008, "PBEsol": 0.013}, "spin_in_its_sphere_in_HSE06": {"s": -0.001, "d": 0.006, "f": 0.002}, "isotropic_a_MHz": {"HSE06": 3.99, "DD-PBE0": 4.03, "r²SCAN": 4.04, "PBEsol": 2.6}, "axial_b_MHz": {"HSE06": -0.43, "DD-PBE0": -0.43, "r²SCAN": -0.43, "PBEsol": -0.46}, "principal_values_in_HSE06_MHz": [4.57, 4.27, 3.14], "axis_of_b_in_HSE06": "0.97 -0.25 -0.03"}, {"nucleus": "¹⁷O", "count": 1, "place_Å": "-0.90 0.61 3.95", "from_the_nearest_atom_with_the_most_spin_Å": 3.14, "neighbours": "4 Y at 2.23 to 2.33 Å", "spin_on_each_atom": {"HSE06": 0.007, "DD-PBE0": 0.006, "r²SCAN": 0.007, "PBEsol": 0.009}, "spin_in_its_sphere_in_HSE06": {"p": 0.004}, "isotropic_a_MHz": {"HSE06": -1.93, "DD-PBE0": -1.91, "r²SCAN": -2.45, "PBEsol": -1.96}, "core's_part_of_a_in_HSE06_MHz": 0.72, "axial_b_MHz": {"HSE06": -1.13, "DD-PBE0": -1.13, "r²SCAN": -1.32, "PBEsol": -1.23}, "principal_values_in_HSE06_MHz": [-4.2, -0.8, -0.79], "axis_of_b_in_HSE06": "-0.16 0.07 0.98", "quadrupole_coupling_eQVzz/h_MHz": {"HSE06": -0.62, "DD-PBE0": -0.64, "r²SCAN": -0.7, "PBEsol": -0.61}, "η_in_HSE06": 0.63}, {"nucleus": "¹⁷O", "count": 2, "place_Å": "1.99 0.92 4.28", "from_the_nearest_atom_with_the_most_spin_Å": 3.84, "neighbours": "4 Y at 2.27 to 2.33 Å", "spin_on_each_atom": {"HSE06": 0.006, "DD-PBE0": 0.006, "r²SCAN": 0.007, "PBEsol": 0.01}, "spin_in_its_sphere_in_HSE06": {"p": 0.004}, "isotropic_a_MHz": {"HSE06": -1.73, "DD-PBE0": -1.72, "r²SCAN": -2.42, "PBEsol": -1.9}, "core's_part_of_a_in_HSE06_MHz": 0.73, "axial_b_MHz": {"HSE06": -1.06, "DD-PBE0": -1.04, "r²SCAN": -1.26, "PBEsol": -1.45}, "principal_values_in_HSE06_MHz": [-3.85, -0.68, -0.64], "axis_of_b_in_HSE06": "0.25 0.43 0.87", "quadrupole_coupling_eQVzz/h_MHz": {"HSE06": -0.81, "DD-PBE0": -0.83, "r²SCAN": -0.91, "PBEsol": -0.79}, "η_in_HSE06": 0.78}, {"nucleus": "⁸⁹Y", "count": 1, "place_Å": "-2.07 -0.98 2.92", "from_the_nearest_atom_with_the_most_spin_Å": 2.94, "neighbours": "6 O at 2.22 to 2.44 Å and 1 N at 2.94 Å", "spin_on_each_atom": {"HSE06": 0.006, "DD-PBE0": 0.006, "r²SCAN": 0.008, "PBEsol": 0.012}, "spin_in_its_sphere_in_HSE06": {"p": -0.001, "d": 0.006, "f": 0.001}, "isotropic_a_MHz": {"HSE06": 1.6, "DD-PBE0": 1.65, "r²SCAN": 1.4, "PBEsol": 0.12}, "axial_b_MHz": {"HSE06": -0.32, "DD-PBE0": -0.33, "r²SCAN": -0.33, "PBEsol": -0.32}, "principal_values_in_HSE06_MHz": [2.1, 1.74, 0.95], "axis_of_b_in_HSE06": "-0.50 0.86 -0.05"}, {"nucleus": "⁸⁹Y", "count": 1, "place_Å": "3.30 -0.40 2.87", "from_the_nearest_atom_with_the_most_spin_Å": 3.62, "neighbours": "6 O at 2.22 to 2.43 Å", "spin_on_each_atom": {"HSE06": 0.002, "DD-PBE0": 0.002, "r²SCAN": 0.003, "PBEsol": 0.005}, "spin_in_its_sphere_in_HSE06": {"d": 0.002, "f": 0.001}, "isotropic_a_MHz": {"HSE06": 1.26, "DD-PBE0": 1.25, "r²SCAN": 1.59, "PBEsol": 1.27}, "axial_b_MHz": {"HSE06": -0.07, "DD-PBE0": -0.07, "r²SCAN": -0.08, "PBEsol": -0.1}, "principal_values_in_HSE06_MHz": [1.36, 1.31, 1.11], "axis_of_b_in_HSE06": "-0.61 0.68 0.40"}, {"nucleus": "⁸⁹Y", "count": 1, "place_Å": "-1.69 -3.32 0.10", "from_the_nearest_atom_with_the_most_spin_Å": 3.72, "neighbours": "6 O at 2.16 to 2.80 Å", "spin_on_each_atom": {"HSE06": 0.002, "DD-PBE0": 0.002, "r²SCAN": 0.003, "PBEsol": 0.004}, "spin_in_its_sphere_in_HSE06": {"p": 0.001, "d": 0.001}, "isotropic_a_MHz": {"HSE06": -0.9, "DD-PBE0": -0.89, "r²SCAN": -1.1, "PBEsol": -1.34}, "axial_b_MHz": {"HSE06": -0.22, "DD-PBE0": -0.22, "r²SCAN": -0.26, "PBEsol": -0.28}, "principal_values_in_HSE06_MHz": [-1.34, -0.69, -0.66], "axis_of_b_in_HSE06": "0.73 0.55 0.40"}], "agreement_between_methods": {"about": "Each is against HSE06. The overlap is 1 − Σ|s − s′|/Σ(|s| + |s′|) over all atoms, and is 1 where their spins are the same. The counts and the mean are over the shells above that have a principal value of 5 MHz or more in HSE06, and the mean is of the changes' sizes, in the principal value whose axis lies nearest to that of HSE06's largest. DD-PBE0 has nearly HSE06's share of exact exchange in this host, so their agreement is little test.", "DD-PBE0": {"overlap_of_the_atoms'_spins": 1.0, "shells_with_the_same_sign_of_a": "2 of 2", "same_strongest_shell": true, "mean_change_in_the_largest_principal_value_percent": 1}, "r²SCAN": {"overlap_of_the_atoms'_spins": 0.98, "shells_with_the_same_sign_of_a": "2 of 2", "same_strongest_shell": true, "mean_change_in_the_largest_principal_value_percent": 13}, "PBEsol": {"overlap_of_the_atoms'_spins": 0.93, "shells_with_the_same_sign_of_a": "2 of 2", "same_strongest_shell": true, "mean_change_in_the_largest_principal_value_percent": 19}}, "host_crystal": {"space_group": "Ia-3", "primitive_cell_Å": ["5.3045 5.3045 5.3045", "5.3045 -5.3045 -5.3045", "-5.3045 5.3045 -5.3045"], "supercell_matrix": [[-1, 1, 0], [0, -1, 1], [1, 2, 1]], "nearest_image_Å": 15}, "run_times": ["a rough start in PBEsol or PBEsol+U, an HSE06 relaxation, and the couplings in HSE06 and then in the three other methods, in VASP (159 atoms): 12,165 s on 32 vCPUs (AMD EPYC)."]}